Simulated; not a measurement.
{"formula": "La2ScCo9", "space_group": "R-3m", "property": "Bader charges", "method": {"name": "r²SCAN, with Bader's analysis of the density", "program": "our DFT code", "known_error": "In our tests on over 100 crystals, our DFT code's and VASP's mean charges of an element differed by 0.01 e in the median, and by about 0.3 e at most, in perchlorates, where our DFT code's match a calculation with all the electrons."}, "notes": ["Sites are numbered by element in the order of the structure's list, and are given only where an element's atoms differ by 0.05 e or more.", "A Bader charge is not an oxidation state: in a salt it's usually smaller, and in an alloy it also counts how the atoms share the space.", "Our own script averages the atoms' charges, and gives any maximum of the density on a bond between two like atoms of a non-metal or metalloid to those atoms.", "Electrons between the atoms, as in an electride, count as an atom's unless the density has a maximum there.", "The remaining notes are on the crystal's structure and ground state.", "r²SCAN puts the magnetic metals Cr, Fe and Co too low in energy beside many of their compounds, so one that has been made can seem unstable, most of all where that element is among its competing phases.", "r²SCAN can give a metal moments that are too large, or that the real one lacks, and can choose the wrong order."], "values": {"mean_charges_e": {"La": 1.09, "Sc": 1.61, "Co": -0.42}, "charges_of_unlike_sites_e": {"Co1": -0.56, "Co2": -0.34, "Co3": -0.43}, "mean_basin_volumes_Å3": {"La": 19.6, "Sc": 11.5, "Co": 14.4}}, "structure": {"cell": {"a": 5.016, "c": 24.782}, "sites": [["La", "6c", 0, 0, 0.1419], ["Sc", "3a", 0, 0, 0], ["Co", "3b", 0, 0, 0.5], ["Co", "6c", 0, 0, 0.3272], ["Co", "18h", 0.1574, 0.8426, 0.4093]], "relaxed_in": "r²SCAN", "starting_structure": "a calculated one from the Alexandria database"}, "ground_state": {"method": "r²SCAN", "program": "our DFT code", "energy_above_hull_meV_per_atom": 115, "magnetic_order": "ferromagnetic"}, "run_times": {"this_property": ["Our DFT code, r²SCAN single point with Bader charges (12 atoms, 512 k-points, spin-polarised): 50 s on 16 vCPUs (Intel Xeon)."]}}